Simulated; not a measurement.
{"material": "amorphous SiO₂/largely crystalline HfO₂ with an oxide layer of 75% Mg and 25% Y", "family": "dipole layers between amorphous silica and largely crystalline hafnia", "design": {"dopant": "Mg", "codopant": "Y", "share": 25}, "added_cations_1e14_per_cm2": {"Mg": 5.44, "Y": 1.81}, "method": "Learned potentials made this structure. NEP89 quenched the two films, and PET-MAD relaxed them, and then, with every mass set to 25 u, melted the middle of the stack at 5000 K, held it at 3200 K for 4.5 ps, cooled it to 1400 K in 9 ps and then to 100 K, and relaxed it. r²SCAN at 500 eV (PAW, Γ point, dipole correction) then relaxed it for up to 12 steps, towards 0.12 eV/Å. Atoms tagged 0 stayed where the potentials put them, and those tagged 2 moved as one body. The undoped stacks' and crystalline oxides' values were calculated beforehand in the DFT code, with the same PAW files. A threshold shift is the vacuum step of a blank, which is the same stack with a layer of HfO₂, less this stack's.", "check_against_measurements": "This method missed its check: for six elements, differences between mean shifts were 0.32 V off, where 0.25 was allowed and predicting no change gives 0.44. That supports a large change's direction, and not its size. The other quantities are unchecked. Measured with Y alone, in other stacks: −0.14 V for 0.1 nm of its oxide, and −0.22 V for 0.7 nm (Zheng et al., IEEE Transactions on Electron Devices, 2022).", "limits": "There is no silicon channel, gate metal or fixed charge, and the layer was put at the interface by hand. The potentials have no explicit long-range electrostatics. PET-MAD's energies favour large dipoles more than r²SCAN's do, so it probably exaggerates differences between layers. The slab's free faces can set its gap. The melt's height is fixed by an assumed volume for each oxide, which the added thickness mostly repeats.", "note": "This is one small glass. Its step scatters from glass to glass by 0.6 to 1.2 V, depending on the layer, so only the mean of many is a prediction. A state's shares are as the DFT code divides it among the atoms, and another division would give other shares.", "zero_of_the_shifts": "The blank only adds HfO₂ to HfO₂, which should shift nothing, yet its vacuum step lies 0.26 ± 0.05 V from that of the stack with no layer, for an unknown cause. So the zero of these shifts is unsure by about that much, and those from the blank were mostly more negative than the measured ones.", "threshold_shift_of_all_cells_V": {"mean": -0.3, "standard_error": 0.068, "cells": 128, "mean_from_the_stack_with_no_layer": -0.035}, "r2SCAN": {"vacuum_step_hafnia_less_silica_eV": -1.812, "slab_gap_eV": 3.516, "highest_filled_state_shares": {"Si": 0.05, "O": 0.95, "Hf": 0.0, "Mg": 0.0, "Y": 0.0}, "lowest_empty_state_shares": {"Si": 0.0, "O": 0.44, "Hf": 0.56, "Mg": 0.0, "Y": 0.0}, "threshold_shift_V": 0.339, "largest_force_left_eV_per_angstrom": 0.103, "dopants": {"Mg": {"effective_coordination_number": 4.03, "oxygen_bond_angstrom": 2.025, "share_of_its_oxygens_on_Si": 0.55, "share_of_its_oxygens_on_Hf": 0.45}, "Y": {"effective_coordination_number": 4.46, "oxygen_bond_angstrom": 2.22, "share_of_its_oxygens_on_Si": 0.56, "share_of_its_oxygens_on_Hf": 0.56}}, "Si_O_Si_bridges": 41, "oxygens_on_one_Si": 15, "O_O_bonds": 0}, "structure_from_the_learned_potentials": {"cell_angstrom": [10.5, 10.5, 28.0], "elements": "Si Si O O O O O Si O O Si O O O Si O O O Si O O Si Si O O O O Si O O O O Si O Si O Si O Si O O O O O Si O Si Si Si O O Si Si O O O O O O Si O O O O O Si O Si Si O Si O O O O Hf O Hf Hf Hf O O O O O O Hf Hf Hf O O O Hf Hf Hf O O O O O Hf O O O O Hf Hf O O Hf O Hf O O O Hf Hf O O O Hf Hf O O Hf O Hf Hf O Hf O Hf O O O O O O O O O O O O Mg O Mg O O O O Mg O Y O Mg O Mg Mg Y O", "tags": "00011101010000001100100100011011000111101101111110000000010110110001011022212212211211211212211211212222111122221212121212111122212211111111222211111111111111111", "positions_angstrom": [[7.484, 8.54, 6.086], [7.099, 0.85, 6.075], [1.597, 6.34, 5.744], [7.894, 9.289, 11.273], [5.085, 4.283, 12.001], [7.993, 1.421, 11.219], [4.735, 9.194, 8.753], [2.749, 7.121, 10.93], [6.748, 2.186, 5.208], [4.164, 1.491, 10.275], [2.865, 2.581, 6.211], [6.34, 3.605, 7.319], [8.898, 7.745, 6.133], [1.711, 3.65, 5.774], [1.023, 4.974, 6.385], [5.766, 0.5, 6.974], [2.238, 5.627, 14.942], [5.781, 1.47, 12.971], [5.43, 6.338, 5.85], [4.28, 2.982, 5.571], [3.922, 4.057, 9.699], [6.027, 9.98, 8.225], [9.657, 0.68, 7.905], [7.71, 3.423, 12.837], [5.428, 6.012, 7.465], [2.886, 7.628, 7.701], [1.308, 4.886, 7.987], [1.697, 4.077, 14.764], [1.75, 6.242, 10.074], [9.919, 5.189, 6.194], [6.655, 0.256, 9.456], [1.244, 7.873, 15.663], [6.574, 5.019, 8.102], [10.076, 2.051, 8.699], [5.82, 3.424, 5.778], [0.117, 2.351, 11.582], [8.012, 0.031, 10.313], [7.713, 6.271, 12.166], [9.461, 1.137, 14.825], [6.456, 7.503, 5.42], [9.762, 6.664, 10.397], [10.262, 4.31, 9.988], [7.07, 8.876, 7.634], [4.264, 6.481, 10.748], [4.909, 4.987, 10.55], [6.324, 4.989, 9.704], [7.363, 1.842, 12.685], [9.319, 6.656, 11.913], [1.285, 1.95, 12.776], [3.097, 2.569, 7.81], [2.08, 8.963, 5.615], [1.762, 10.338, 6.445], [2.645, 7.499, 6.096], [8.332, 1.097, 7.095], [2.472, 10.2, 7.889], [7.482, 9.965, 5.274], [10.321, 6.966, 8.144], [2.778, 8.689, 10.214], [4.007, 6.961, 5.407], [0.383, 5.846, 9.281], [2.009, 3.364, 13.296], [2.395, 1.121, 5.69], [9.237, 10.302, 9.221], [1.883, 2.53, 9.975], [0.201, 0.15, 6.774], [9.241, 6.435, 7.023], [7.943, 5.784, 7.714], [0.338, 2.789, 9.912], [3.154, 8.936, 8.623], [2.357, 7.333, 12.458], [3.37, 2.578, 9.375], [5.884, 4.93, 5.122], [5.667, 4.16, 20.861], [5.669, 7.661, 20.855], [8.194, 0.667, 21.056], [2.077, 6.485, 17.224], [8.192, 7.665, 21.053], [4.41, 0.66, 22.439], [5.608, 0.772, 18.681], [9.66, 4.163, 22.451], [2.94, 7.658, 21.046], [10.199, 5.479, 12.655], [2.371, 5.655, 19.161], [0.42, 0.674, 20.857], [9.138, 2.308, 15.942], [0.393, 5.408, 17.29], [4.412, 4.159, 22.444], [8.605, 1.744, 17.954], [3.264, 9.477, 16.951], [5.7, 2.413, 22.819], [0.096, 4.331, 14.837], [0.416, 4.161, 20.868], [9.66, 7.664, 22.44], [0.105, 6.621, 14.395], [9.205, 4.522, 16.356], [3.261, 2.406, 22.873], [6.48, 7.64, 17.073], [9.139, 8.247, 17.356], [0.452, 9.415, 22.802], [4.391, 2.52, 18.81], [1.829, 9.411, 21.334], [0.418, 7.66, 20.857], [2.944, 0.664, 21.048], [3.262, 9.409, 22.86], [6.775, 9.404, 19.178], [0.17, 9.393, 17.249], [4.147, 4.484, 19.149], [9.812, 0.315, 18.346], [8.511, 5.919, 22.872], [9.664, 0.665, 22.442], [5.671, 0.671, 20.86], [1.825, 2.411, 21.347], [1.728, 8.341, 18.093], [5.7, 9.412, 22.806], [7.051, 0.553, 17.157], [7.076, 5.913, 21.344], [2.754, 2.053, 17.465], [8.192, 4.164, 21.065], [3.793, 9.48, 15.065], [3.262, 5.914, 22.87], [5.442, 7.947, 18.798], [7.079, 9.415, 21.343], [9.313, 3.587, 18.195], [9.01, 6.31, 15.384], [7.653, 9.217, 16.519], [7.071, 2.131, 19.221], [4.409, 7.658, 22.434], [1.824, 5.908, 21.347], [8.513, 9.414, 22.871], [5.655, 5.811, 16.489], [0.451, 5.916, 22.818], [7.076, 2.415, 21.349], [1.785, 2.72, 19.058], [9.488, 10.223, 15.642], [4.231, 9.53, 18.783], [4.874, 9.055, 12.62], [5.602, 5.878, 18.861], [3.963, 7.434, 16.958], [6.816, 9.271, 14.738], [3.95, 4.794, 17.164], [8.513, 2.413, 22.878], [5.7, 5.912, 22.811], [0.452, 2.41, 22.821], [2.941, 4.16, 21.062], [4.247, 2.447, 12.111], [1.762, 0.338, 17.026], [3.742, 10.205, 11.363], [4.326, 0.788, 17.012], [5.488, 6.194, 14.483], [9.602, 7.834, 13.034], [2.577, 1.066, 12.392], [9.372, 3.921, 11.929], [8.23, 1.03, 13.79], [7.01, 8.28, 12.833], [7.152, 4.582, 16.409], [6.536, 4.989, 13.159], [0.34, 1.398, 13.985], [5.255, 10.36, 14.135], [0.514, 4.221, 18.901], [3.656, 7.545, 14.135], [2.212, 3.074, 15.899]]}, "structure_after_r2SCAN": {"cell_angstrom": [10.5, 10.5, 28.0], "elements": "Si Si O O O O O Si O O Si O O O Si O O O Si O O Si Si O O O O Si O O O O Si O Si O Si O Si O O O O O Si O Si Si Si O O Si Si O O O O O O Si O O O O O Si O Si Si O Si O O O O Hf O Hf Hf Hf O O O O O O Hf Hf Hf O O O Hf Hf Hf O O O O O Hf O O O O Hf Hf O O Hf O Hf O O O Hf Hf O O O Hf Hf O O Hf O Hf Hf O Hf O Hf O O O O O O O O O O O O Mg O Mg O O O O Mg O Y O Mg O Mg Mg Y O", "tags": "00011101010000001100100100011011000111101101111110000000010110110001011022212212211211211212211211212222111122221212121212111122212211111111222211111111111111111", "positions_angstrom": [[7.484, 8.54, 6.086], [7.099, 0.85, 6.075], [1.597, 6.34, 5.744], [7.997, 9.31, 11.308], [5.196, 4.276, 12.001], [8.086, 1.446, 11.111], [4.735, 9.194, 8.753], [2.727, 7.143, 10.931], [6.748, 2.186, 5.208], [4.327, 1.521, 10.213], [2.865, 2.581, 6.211], [6.34, 3.605, 7.319], [8.898, 7.745, 6.133], [1.711, 3.65, 5.774], [1.023, 4.974, 6.385], [5.766, 0.5, 6.974], [2.562, 5.614, 14.665], [5.971, 1.493, 12.936], [5.43, 6.338, 5.85], [4.28, 2.982, 5.571], [3.844, 4.062, 9.781], [6.027, 9.98, 8.225], [9.657, 0.68, 7.905], [7.918, 3.416, 12.794], [5.428, 6.012, 7.465], [2.886, 7.628, 7.701], [1.308, 4.886, 7.987], [2.026, 4.068, 14.49], [1.739, 6.281, 10.065], [9.919, 5.189, 6.194], [6.667, 0.189, 9.488], [1.63, 7.9, 15.477], [6.574, 5.019, 8.102], [10.076, 2.051, 8.699], [5.82, 3.424, 5.778], [0.247, 2.271, 11.56], [8.064, 0.008, 10.296], [7.885, 6.273, 12.199], [9.711, 1.082, 14.66], [6.456, 7.503, 5.42], [9.713, 6.556, 10.29], [10.406, 4.251, 10.005], [7.07, 8.876, 7.634], [4.234, 6.463, 10.835], [4.895, 4.981, 10.574], [6.282, 4.994, 9.693], [7.546, 1.845, 12.607], [9.448, 6.647, 11.836], [1.512, 1.856, 12.638], [3.097, 2.569, 7.81], [2.08, 8.963, 5.615], [1.762, 10.338, 6.445], [2.645, 7.499, 6.096], [8.332, 1.097, 7.095], [2.472, 10.2, 7.889], [7.482, 9.965, 5.274], [10.321, 6.966, 8.144], [2.82, 8.692, 10.22], [4.007, 6.961, 5.407], [0.404, 5.812, 9.247], [2.3, 3.302, 13.028], [2.395, 1.121, 5.69], [9.26, 10.262, 9.187], [1.941, 2.318, 9.928], [0.201, 0.15, 6.774], [9.241, 6.435, 7.023], [7.943, 5.784, 7.714], [0.42, 2.718, 9.894], [3.154, 8.936, 8.623], [2.33, 7.388, 12.467], [3.425, 2.553, 9.365], [5.884, 4.93, 5.122], [6.078, 4.209, 20.585], [6.08, 7.709, 20.578], [8.605, 0.716, 20.779], [2.449, 6.501, 16.98], [8.602, 7.714, 20.776], [4.821, 0.709, 22.162], [5.979, 0.85, 18.394], [10.071, 4.212, 22.174], [3.351, 7.706, 20.769], [10.442, 5.524, 12.51], [2.714, 5.713, 18.924], [0.83, 0.722, 20.581], [9.436, 2.302, 15.726], [0.808, 5.413, 16.997], [4.822, 4.207, 22.168], [8.962, 1.823, 17.726], [3.587, 9.523, 16.787], [6.111, 2.461, 22.542], [0.423, 4.254, 14.581], [0.827, 4.209, 20.591], [10.071, 7.712, 22.163], [0.511, 6.727, 14.123], [9.57, 4.565, 16.08], [3.672, 2.455, 22.597], [6.9, 7.556, 16.922], [9.543, 8.223, 17.278], [0.863, 9.464, 22.525], [4.781, 2.549, 18.524], [2.239, 9.46, 21.058], [0.829, 7.708, 20.58], [3.355, 0.712, 20.772], [3.672, 9.457, 22.583], [7.174, 9.414, 18.772], [0.52, 9.398, 17.048], [4.464, 4.488, 18.888], [10.089, 0.321, 18.1], [8.921, 5.967, 22.596], [10.074, 0.713, 22.166], [6.082, 0.719, 20.583], [2.235, 2.459, 21.071], [2.094, 8.376, 17.892], [6.11, 9.46, 22.53], [7.408, 0.7, 16.923], [7.487, 5.962, 21.068], [3.14, 2.098, 17.178], [8.602, 4.212, 20.788], [3.975, 9.516, 14.891], [3.672, 5.962, 22.594], [5.753, 7.948, 18.538], [7.49, 9.464, 21.066], [9.69, 3.667, 17.938], [9.451, 6.365, 15.182], [8.007, 9.248, 16.581], [7.437, 2.217, 18.988], [4.82, 7.707, 22.158], [2.235, 5.956, 21.07], [8.924, 9.463, 22.594], [6.007, 5.83, 16.279], [0.861, 5.964, 22.542], [7.487, 2.463, 21.073], [2.235, 2.837, 18.784], [9.773, 10.168, 15.472], [4.63, 9.619, 18.571], [5.132, 9.04, 12.574], [5.895, 5.888, 18.62], [4.351, 7.501, 16.813], [7.034, 9.304, 14.831], [4.238, 4.832, 16.912], [8.923, 2.462, 22.602], [6.111, 5.961, 22.534], [0.863, 2.459, 22.545], [3.351, 4.208, 20.785], [4.372, 2.442, 12.094], [2.101, 0.402, 16.913], [4.04, 10.192, 11.271], [4.695, 0.822, 16.705], [5.775, 6.295, 14.324], [9.827, 7.879, 12.863], [2.79, 0.952, 12.291], [9.625, 3.9, 11.972], [8.472, 0.984, 13.635], [7.27, 8.278, 12.942], [7.496, 4.612, 16.098], [6.718, 4.963, 13.063], [0.627, 1.322, 13.889], [5.521, 10.419, 14.156], [0.9, 4.287, 18.629], [3.934, 7.615, 13.927], [2.62, 3.053, 15.574]]}, "run_times": ["melt and quench of 2 cells with the learned potential PET-MAD, 64 runs (161 atoms): 2,203 to 5,291 s each on 4 vCPUs (AMD EPYC, Intel Xeon).", "r²SCAN relaxation, 128 runs (161 atoms): 107 to 1,640 s each on 16 vCPUs (AMD EPYC, Intel Xeon).", "HSE06 single point, 4 runs (161 atoms): 355 to 599 s each on 16 vCPUs (AMD EPYC)."]}